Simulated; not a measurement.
{"step": "Mo(NH3)(PF3)* → Mo(NH3)* + PF3*", "face": "β-Mo₂N(001)", "about": "Part of a network of reactions for the thermal atomic layer deposition of Mo2N on itself. In rev-vdW-DF2 it had the lowest surface energy of 12 endings with the film's own formula, of 8 low-index faces that aren't polar, each in its smallest cell. In rev-vdW-DF2's tests of this slab with Cl, CO and an adatom, a finer k-mesh than the energies' moved an energy of adsorption by up to 0.03 eV (1.3%), a wider cell (where the site was the same) by 0.01 eV (0.4%), and more held layers by 0.01 eV (0.6%), where the percentages are of those energies' mean size. In rev-vdW-DF2 3.5% of the bulk crystal's phonon modes are imaginary, down to 125i cm⁻¹, so it may distort, though this slab didn't. By that functional's static energies this ending would take up more N wherever the film is stable, so a lone fragment here binds to a face that would probably be partly covered. Vibrations are taken on a rigid slab, so by the reduced mass the stretch of a bond to one of its N, other than H's, can be a quarter or more too low. The film is taken to be this form of the crystal, though it may grow in another, or be amorphous.", "method": "Plane-wave PAW DFT in our DFT code. rev-vdW-DF2 made the structures and vibrations, from starts that learned potentials proposed, and r²SCAN+rVV10, optB88-vdW and RPBE are single points on those structures. optB88-vdW is close kin to rev-vdW-DF2, so their agreement shows little, and RPBE has no dispersion, so it binds large fragments too weakly. A star marks what is adsorbed. Each fragment is alone in its cell on a clean face, where a film that grows is crowded and rough. Energies are electronic, with no zero-point energy unless they say so. The slab is Mo72N36, with its lowest 72 atoms held, in a cell of 1.08 nm² by 27.5 Å, with a dipole correction. Its k-mesh is 2×2 shifted for structures and 3×3 shifted for energies, which are extrapolated from a Gaussian smearing of 0.2 eV. Each energy had a search for lower electronic states. rev-vdW-DF2's also tested for a magnet, and the other methods have spin only where it found one. Wavenumbers are with the slab held still, so by the reduced mass the stretch of a bond to one of its atoms is too low, by up to about half where that atom is much the lighter. Reactants and products are each at their lowest found, and apart, from runs that aren't among those timed here. Atoms count as bonded within 1.22 times the sum of their covalent radii plus 0.1 Å, and hollows of different stacking aren't told apart.", "search": "The learned potential PET-MAD began 36 scans and 80 guesses with the bonds half made, and refined the lowest, which it also tried at 24 other places. Another learned potential climbed from 32 copies of the lowest tops. DFT tried 3 of the lowest paths, and a lower one may exist. Moves between sites and conformers are taken to be faster than the step. One calculator jumped between all these structures, which is the likely cause of any warning on its trajectory's energy.", "known_errors": ["Against 15 barriers of small molecules on Ru, Rh, Ir and NiAl, derived from measurements (three are those of functionals that match molecular beams, one of them RPBE), the mean absolute error was 0.41 eV (46% of the mean size) in rev-vdW-DF2, 0.50 (55%) in r²SCAN+rVV10, 0.35 (39%) in optB88-vdW and 0.16 (18%) in RPBE. On average rev-vdW-DF2 put the 7 from the gas 0.56 eV (77%) too low, the 5 splittings on the surface 0.29 eV (31%) too low and the 3 recombinations 0.28 eV (22%) too high. In rev-vdW-DF2, 29 differences between them of over 0.2 eV (0.87 on average) were 58% off, and 86% had the right sign. So rev-vdW-DF2 missed our pass mark (0.2 eV and 25%, with differences under 50% off and 85% right in sign). RPBE met it. Trends between faces are barely tested. No measured case had a halogen, a precursor or a large ligand, or was on Mo or a silicide.", "In all 26 whole reactions that were checked against tabulated enthalpies (of metal halides, carbonyls and RuO₄), all four methods put the way from the gaseous precursor to the film too far uphill, by a mean 1.6 to 1.9 eV a molecule (47% to 57% of the mean size). Their spread doesn't show this error, and how it's shared among the steps is unknown.", "A random 162 steps were searched again on PET-MAD alone, about three times as hard and from another seed. In rev-vdW-DF2 its top was over 0.1 eV lower (about 14% of a typical barrier) in 24, and that much higher in 11. Only 10 of the lower ones were converged saddles that lead to the products, and those were at most 0.5 eV lower.", "As a test of the program alone, VASP made r²SCAN+rVV10 single points on the same structures for 1099 steps of smaller fragments without spin. Its barriers differed from our DFT code's by a mean 0.004 eV (0.6% of their mean size), and by at most 0.03."], "reaction_energy_eV": {"rev-vdW-DF2": -0.2, "r²SCAN+rVV10": -0.11, "optB88-vdW": -0.17, "RPBE": -0.07, "range": "0.13 eV, 95% of their mean size (0.09 eV without RPBE)", "signs": "agree"}, "in_rev-vdW-DF2": {"apart": {"Mo(NH3)(PF3)*": "Mo to 5 Mo and 1 N; P to 1 Mo", "Mo(NH3)*": "Mo to 5 Mo", "PF3*": "F to 1 Mo; P to 2 Mo"}, "at_the_top": {"bonds_to_the_slab_Å": {"Mo1–N(s)": [2.01], "Mo1–Mo(s)": [2.24, 2.79, 2.93], "P3–Mo(s)": [2.34]}, "own_bonds_Å": {"F2–P3": 1.6, "P3–F4": 1.59, "P3–F5": 1.65, "Mo1–N6": 2.27, "N6–H7": 1.02, "N6–H8": 1.03, "N6–H9": 1.03}, "bader_charge_e": 0.16, "bader_charges_e": {"Mo1": 0.48, "F2": -0.8, "P3": 2.05, "F4": -0.81, "F5": -0.83, "N6": -1.08, "H7": 0.38, "H8": 0.39, "H9": 0.39}, "work_function_eV": {"clean": 4.15, "with_it": 3.44}, "d_band_centre_of_the_bonded_atoms_when_clean_eV": -0.3, "largest_move_of_a_slab_atom_Å": 0.31, "wavenumbers_cm-1": "19i 41 48 71 75 88 109 172 178 182 186 244 318 340 370 472 518 557 639 752 777 1167 1586 1589 3327 3429 3434", "structure_Å": "Mo1 0.00 0.00 1.50; F2 -1.57 -4.59 3.02; P3 -1.84 -3.32 2.07; F4 -3.02 -2.68 2.92; F5 -0.66 -2.44 2.81; N6 1.24 -0.28 3.37; H7 0.85 0.06 4.26; H8 2.13 0.21 3.21; H9 1.46 -1.28 3.49; Mo(s) 1.03 -0.89 -0.28; N(s) -0.78 0.89 -0.13; Mo(s) -2.03 -0.87 -0.21; Mo(s) 0.95 2.19 -0.21; Mo(s) -2.06 -3.71 -0.23"}}, "notes": ["In optB88-vdW the top lies below the reactants or the products, so the barrier is only the rise to the higher of those."], "run_times": ["a search for a fragment's poses with the learned potential PET-MAD (117 atoms): 1,283 s on 16 vCPUs (Intel Xeon).", "a search for a step's saddles with the learned potential PET-MAD (117 atoms): 7,707 s on 16 vCPUs (Intel Xeon).", "rev-vdW-DF2 search for a saddle and its ends in our DFT code, with the learned potential PET-MAD choosing the steps (117 atoms): 4,590 s on 16 vCPUs (AMD EPYC).", "rev-vdW-DF2 relaxation of a slab in our DFT code (108 atoms): 56 s on 16 vCPUs (AMD EPYC).", "rev-vdW-DF2 single point on a slab in our DFT code, with a search for lower electronic states, 3 runs (108 to 117 atoms): 31 to 1,817 s each on 16 vCPUs (AMD EPYC, Intel Xeon).", "r²SCAN+rVV10 single point on a slab in our DFT code, with a search for lower electronic states, 2 runs (108 to 117 atoms): 227 to 307 s each on 16 vCPUs (AMD EPYC).", "optB88-vdW single point on a slab in our DFT code, with a search for lower electronic states, 2 runs (108 to 117 atoms): 95 to 96 s each on 16 vCPUs (Intel Xeon).", "RPBE single point on a slab in our DFT code, with a search for lower electronic states, 2 runs (108 to 117 atoms): 78 to 122 s each on 16 vCPUs (Intel Xeon).", "searches for saddles and their ends with a learned potential, and not DFT (117 atoms): 36 s on one shared H100.", "rev-vdW-DF2 force constants of an adsorbate by finite differences in our DFT code, 2 runs (117 atoms): 852 to 2,153 s each on 16 vCPUs (AMD EPYC, Intel Xeon)."]}